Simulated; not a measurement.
{"series": "A free film of polar orthorhombic (Pca2₁) Hf0.5Zr0.5O2 with (111) faces, 5 layers of cations thick, at its crystal's own lattice, with 4 × (H2O taken up) on each face of the cell", "what_changes": "what cancels the polarisation's bound charge", "about": "These values are gathered from the members' own records, and the series may have further members that aren't given here. A pair of members is compared in the methods that have both. The methods disagree on it if two put it in opposite orders, each by more than any stated margin, and it's otherwise too close to tell if one is within that margin. Signs are counted likewise. A percentage is null where the mean size is within the margin. Agreement between methods doesn't show that they're right.", "quantities": [{"quantity": "the film's energy over the compound's usual crystal, against free H2O at 0 K, in meV per cation", "methods_and_checks": [{"for": ["nothing"], "about": "Single points, in VASP unless another code is named, on r²SCAN+rVV10 structures that the learned potential PET-MAD searched, at 0 K with static nuclei. One-shot HSE06 is HSE06's energy and levels on r²SCAN+rVV10's orbitals, without self-consistency. r²SCAN+rVV10's adsorption energies of water, with no vibrations, against 10 heats measured on oxides' powders: 39% off on average (our mark is 25%), and 10 are too large in size; the changes between them are 59% off (mark 50%), and 26 of 33 go the right way. This missed our marks. r²SCAN+rVV10's adsorption energies of water and ammonia, with no vibrations, against 6 from thermal desorption off single faces of TiO2 and MgO: 24% off on average (our mark is 25%), and 5 are too large in size; the changes between them are 40% off (mark 50%), and 6 of 6 go the right way. This met our marks. r²SCAN+rVV10's surface energies with water, against 7 measured on powders: 62% off on average (our mark is 25%), and 0 are too large in size; the changes between them are 92% off (mark 50%), and 13 of 17 go the right way. This missed our marks. A search with twice the effort, from another seed, found a lower form, by over 0.02 J/m², in 3 of 34 films with an ending or moved ions that keep their phase. The largest gain was 0.09 J/m², or 8% of their mean surface energy. The records give the forms so found, but a film with no such start may have missed as much."}, {"for": ["1 × (H⁺ taken off on the polarisation's positive face and H⁺ added on its negative one)"], "about": "Single points, in VASP unless another code is named, on r²SCAN+rVV10 structures that the learned potential PET-MAD searched, at 0 K with static nuclei. One-shot HSE06 is HSE06's energy and levels on r²SCAN+rVV10's orbitals, without self-consistency. It hasn't been checked against measurements. A search with twice the effort, from another seed, found a lower form, by over 0.02 J/m², in 3 of 34 films with an ending or moved ions that keep their phase. The largest gain was 0.09 J/m², or 8% of their mean surface energy. The records give the forms so found, but a film with no such start may have missed as much."}], "members": [{"member": "nothing", "note": "Its faces have over 11 μC/cm² of uncancelled charge. Some of its molecules are on no cation, and its levels depend on how those are turned, so they aren't compared.", "r²SCAN+rVV10": -11.1, "r²SCAN": -7.5, "PBEsol": -23.8, "LDA": -125.4, "one-shot HSE06": 36.8}, {"member": "1 × (H⁺ taken off on the polarisation's positive face and H⁺ added on its negative one)", "note": "Some of its molecules are on no cation, and its levels depend on how those are turned, so they aren't compared.", "r²SCAN+rVV10": -48.3, "r²SCAN": -38.5, "PBEsol": -57.7, "LDA": -166.2, "one-shot HSE06": 17.7}], "agreement": {"margin": 3.0, "all methods": {"on_each_member's_sign": {"agree": 0, "disagree": 2}, "on_each_pair's_order": {"agree": 1, "disagree": 0}}, "r²SCAN against r²SCAN+rVV10": {"on_each_member's_sign": {"agree": 2, "disagree": 0}, "on_each_pair's_order": {"agree": 1, "disagree": 0}, "mean_difference": 6.7, "mean_absolute_difference_as_percent_of_the_mean_size": 22.6, "mean_absolute_difference_in_changes_between_members_as_percent_of_their_mean_size": 16.7}, "PBEsol against r²SCAN+rVV10": {"on_each_member's_sign": {"agree": 2, "disagree": 0}, "on_each_pair's_order": {"agree": 1, "disagree": 0}, "mean_difference": -11.1, "mean_absolute_difference_as_percent_of_the_mean_size": 37.2, "mean_absolute_difference_in_changes_between_members_as_percent_of_their_mean_size": 8.9}, "LDA against r²SCAN+rVV10": {"on_each_member's_sign": {"agree": 2, "disagree": 0}, "on_each_pair's_order": {"agree": 1, "disagree": 0}, "mean_difference": -116.0, "mean_absolute_difference_as_percent_of_the_mean_size": 390.9, "mean_absolute_difference_in_changes_between_members_as_percent_of_their_mean_size": 9.7}, "one-shot HSE06 against r²SCAN+rVV10": {"on_each_member's_sign": {"agree": 0, "disagree": 2}, "on_each_pair's_order": {"agree": 1, "disagree": 0}, "mean_difference": 57.0, "mean_absolute_difference_as_percent_of_the_mean_size": 191.8, "mean_absolute_difference_in_changes_between_members_as_percent_of_their_mean_size": 48.7}}}, {"quantity": "the polar shift in the film's middle, as a percentage of the crystal's", "methods_and_checks": ["Single points, in VASP unless another code is named, on r²SCAN+rVV10 structures that the learned potential PET-MAD searched, at 0 K with static nuclei. One-shot HSE06 is HSE06's energy and levels on r²SCAN+rVV10's orbitals, without self-consistency. It hasn't been checked against measurements. A search with twice the effort, from another seed, found a lower form, by over 0.02 J/m², in 3 of 34 films with an ending or moved ions that keep their phase. The largest gain was 0.09 J/m², or 8% of their mean surface energy. The records give the forms so found, but a film with no such start may have missed as much. With hydrogen on the faces, the levels depend on which of several nearly tied arrangements is lowest. In 33 of our first 94 watered films with several forms, those within 0.1 eV of each other differed by over 0.5 eV in the vacuum's step, and by up to 1.9 eV, or 30% of an ionisation energy."], "members": [{"member": "nothing", "note": "Its faces have over 11 μC/cm² of uncancelled charge. Some of its molecules are on no cation, and its levels depend on how those are turned, so they aren't compared.", "r²SCAN+rVV10": 74.0}, {"member": "1 × (H⁺ taken off on the polarisation's positive face and H⁺ added on its negative one)", "note": "Some of its molecules are on no cation, and its levels depend on how those are turned, so they aren't compared.", "r²SCAN+rVV10": 105.0}]}]}